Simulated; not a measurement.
{"formula": "ThTe2At2", "space_group": "C2/m", "property": "electric field gradients and quadrupole couplings", "method": {"name": "r²SCAN+rVV10", "program": "dft", "known_error": "In our tests on 74 crystals, 83 quadrupole couplings of various elements lay typically 10% from the measured ones, and within 25% four times in five, though small ones can be far off."}, "notes": ["The gradients are for atoms at rest. Vzz is the tensor's principal value of largest size. A coupling is the size of eQVzz/h, for the isotope's tabulated quadrupole moment Q (Stone, IAEA, INDC(NDS)-0833, 2021). A site's number counts its element's sites in the structure's order.", "Spin–orbit coupling is left out, which can move the gradients at and beside Th, Te and At. In our tests it moved some heavy elements' by next to nothing, and Bi's in Bi₂Se₃ by over half.", "We haven't compared a gradient at Th and At with measurement, so the known error doesn't cover it.", "The remaining notes are on the crystal's structure and ground state.", "Nearly all the compounds of At from which the hull is built are copies of like elements' compounds, so a missing competing phase is likelier than usual.", "Spin–orbit coupling, left out unless a result names it, is strong in At. In our r²SCAN tests it raised four astatides' formation energies by 0.2 eV per At atom, lowered KAtF₄'s by as much, and narrowed the astatides' gaps by up to 0.9 eV.", "The ground state's two gaps alone don't show whether spin–orbit coupling has inverted the bands.", "Without spin–orbit coupling, a narrow gap in r²SCAN+rVV10 of a compound of Sb, Te, Hg or Tl can be too wide as well as too narrow.", "With spin–orbit coupling a gap in r²SCAN+rVV10 is usually too narrow, unless the bands are inverted, so it needn't be nearer the real one than the gap without."], "structure": {"cell": {"a": 7.813, "b": 14.514, "c": 7.918, "beta": 110.33}, "sites": [["Th", "4g", 0, 0.1408, 0], ["Te", "4i", 0.1291, 0, 0.3354], ["Te", "4i", 0.3369, 0, 0.1185], ["At", "8j", 0.2338, 0.2051, 0.7417]], "relaxed_in": "r²SCAN+rVV10", "starting_structure": "a guess, made by putting other elements into another crystal's structure, with its cell estimated from like compounds, by learned potentials and a fit to DFT's volumes"}, "values": {"sites": {"Th": {"Vzz_1e21_V_per_m2": -1.63, "asymmetry": 0.47, "Vzz_axis": "at 66° to its shortest bond (to Te)", "isotope": "229Th", "quadrupole_coupling_size_MHz": 123, "highest_NQR_line_MHz": 35.4}, "Te1": {"Vzz_1e21_V_per_m2": 70.2, "asymmetry": 0.04}, "Te2": {"Vzz_1e21_V_per_m2": 72.9, "asymmetry": 0.08}, "At": {"Vzz_1e21_V_per_m2": -36.3, "asymmetry": 0.68}}}, "ground_state": {"method": "r²SCAN+rVV10", "program": "dft", "energy_above_hull_meV_per_atom": 0, "magnetic_order": "none"}, "run_times": {"this_property": ["r²SCAN+rVV10 single point with electric field gradients (10 atoms, 108 k-points): 9 s on 16 vCPUs (AMD EPYC)."]}}